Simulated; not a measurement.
{"material": "amorphous SiO₂/largely crystalline HfO₂ with an oxide layer of 75% Yb and 25% Mg", "family": "dipole layers between amorphous silica and largely crystalline hafnia", "design": {"dopant": "Mg", "codopant": "Yb", "share": 75}, "added_cations_1e14_per_cm2": {"Mg": 1.81, "Yb": 5.44}, "method": "Learned potentials made this structure. NEP89 quenched the two films, and PET-MAD relaxed them, and then, with every mass set to 25 u, melted the middle of the stack at 5000 K, held it at 3200 K for 4.5 ps, cooled it to 1400 K in 9 ps and then to 100 K, and relaxed it. r²SCAN in VASP at 420 eV (PAW, Γ point, dipole correction) then relaxed it for up to 12 steps, towards 0.12 eV/Å. Atoms tagged 0 stayed where the potentials put them, and those tagged 2 moved as one body. A threshold shift is the vacuum step of a blank, which is the same stack with a layer of HfO₂, less this stack's. The learned potential is poor for open 4f shells, so it melted Lu in place of Yb, and only the DFT relaxation tells the two apart. There Yb is trivalent, with its 4f electrons held in the core, so their levels are left out of the gap. Our DFT code has no PAW file of Eu, Gd or Yb with 4f in the core, so VASP calculated these cells. The undoped ones are our DFT code's.", "check_against_measurements": "This method missed its check: for six elements, differences between mean shifts were 0.32 V off, where 0.25 was allowed and predicting no change gives 0.44. That supports a large change's direction, and not its size. The other quantities are unchecked. No measured shift was compared for Yb.", "limits": "There is no silicon channel, gate metal or fixed charge, and the layer was put at the interface by hand. The potentials have no explicit long-range electrostatics. PET-MAD's energies favour large dipoles more than r²SCAN's do, so it probably exaggerates differences between layers. The slab's free faces can set its gap. The melt's height is fixed by an assumed volume for each oxide, which the added thickness mostly repeats.", "note": "This is one small glass. Its step scatters from glass to glass by 0.6 to 1.2 V, depending on the layer, so only the mean of many is a prediction. A state's shares are of its weight inside VASP's PAW spheres, and another division would give other shares.", "zero_of_the_shifts": "The blank only adds HfO₂ to HfO₂, which should shift nothing, yet its vacuum step lies 0.26 ± 0.05 V from that of the stack with no layer, for an unknown cause. So the zero of these shifts is unsure by about that much, and those from the blank were mostly more negative than the measured ones.", "threshold_shift_of_all_cells_V": {"mean": -0.277, "standard_error": 0.067, "cells": 126, "mean_from_the_stack_with_no_layer": -0.003}, "r2SCAN": {"vacuum_step_hafnia_less_silica_eV": -0.804, "slab_gap_eV": 4.141, "highest_filled_state_shares": {"Si": 0.0, "O": 0.84, "Hf": 0.14, "Yb": 0.02, "Mg": 0.0}, "lowest_empty_state_shares": {"Si": 0.15, "O": 0.33, "Hf": 0.47, "Yb": 0.05, "Mg": 0.0}, "threshold_shift_V": -0.796, "largest_force_left_eV_per_angstrom": 0.143, "dopants": {"Mg": {"effective_coordination_number": 3.83, "oxygen_bond_angstrom": 1.969, "share_of_its_oxygens_on_Si": 0.78, "share_of_its_oxygens_on_Hf": 0.11}, "Yb": {"effective_coordination_number": 5.41, "oxygen_bond_angstrom": 2.205, "share_of_its_oxygens_on_Si": 0.38, "share_of_its_oxygens_on_Hf": 0.69}}, "Si_O_Si_bridges": 38, "oxygens_on_one_Si": 19, "O_O_bonds": 0}, "structure_from_the_learned_potentials": {"cell_angstrom": [10.5, 10.5, 29.0], "elements": "Si Si Si Si O Si O O O O O O O O Si O Si O O O O Si Si O Si O Si Si O Si O Si O O Si O O Si Si O Si O O O Si O Si O O O O O O O O Si O O O Si O O O O O O Si O O O Si O O O O Hf Hf Hf O O Hf O Hf O Hf O O Hf O O Hf Hf O O Hf Hf O O Hf Hf O O O O Hf O O Hf O Hf O O Hf O O O O O O O Hf O O O O Hf Hf O O O O O Hf Hf O O O O O O O O Hf Hf O Yb Yb O Mg Yb O O O O Yb Yb O O O Yb O Mg O", "tags": "1011010101001010100110011001000000101001000111001101111100101101010111101222222221111221111221211111112211122121212122121112112122111222121222221111111111111111111", "positions_angstrom": [[7.167, 4.476, 16.398], [0.029, 0.477, 6.384], [5.588, 1.238, 11.084], [1.875, 0.49, 10.07], [0.359, 4.674, 5.745], [0.368, 4.567, 13.479], [9.82, 3.483, 7.767], [9.578, 1.262, 11.845], [0.684, 6.24, 7.954], [5.44, 0.01, 10.027], [0.181, 1.954, 5.732], [3.672, 9.9, 8.036], [10.214, 7.224, 10.488], [10.15, 7.222, 5.756], [4.602, 3.921, 9.673], [7.643, 7.976, 5.834], [10.074, 6.534, 9.094], [6.54, 6.491, 7.632], [8.519, 3.264, 5.464], [5.468, 6.396, 13.957], [8.49, 4.1, 17.207], [5.299, 6.483, 8.644], [2.772, 0.63, 7.435], [8.819, 6.812, 17.778], [8.491, 0.213, 11.444], [7.267, 3.893, 7.686], [9.726, 9.904, 8.905], [2.935, 4.897, 11.968], [4.418, 3.445, 8.135], [9.18, 8.419, 6.26], [9.658, 9.838, 5.584], [4.358, 3.107, 6.565], [4.987, 6.878, 5.553], [2.139, 1.494, 8.663], [8.852, 9.831, 14.266], [1.559, 10.446, 6.592], [4.848, 1.194, 12.5], [0.732, 6.16, 6.324], [6.57, 6.749, 6.043], [5.008, 7.978, 9.35], [3.713, 6.039, 6.216], [9.44, 8.628, 7.879], [3.912, 6.239, 7.82], [5.325, 2.694, 10.432], [4.313, 9.463, 9.468], [3.244, 4.394, 10.435], [8.556, 4.02, 8.641], [9.779, 0.637, 7.828], [7.615, 5.607, 15.228], [1.302, 4.95, 12.184], [2.232, 6.563, 5.823], [10.272, 0.086, 14.427], [5.526, 5.283, 9.69], [7.902, 6.536, 12.719], [8.387, 3.335, 10.029], [3.939, 6.958, 13.739], [7.074, 5.351, 5.393], [8.817, 5.601, 8.964], [9.031, 8.245, 14.649], [9.993, 3.36, 6.155], [3.485, 6.42, 12.257], [3.038, 9.833, 10.413], [3.708, 4.437, 5.868], [0.634, 9.96, 9.665], [3.584, 1.677, 6.476], [3.568, 3.892, 13.021], [7.146, 3.866, 6.062], [1.724, 1.384, 11.354], [6.747, 4.178, 13.04], [8.545, 9.962, 9.997], [6.925, 5.684, 13.656], [5.812, 2.971, 5.831], [3.749, 8.566, 13.952], [0.753, 6.592, 23.554], [7.756, 6.592, 23.547], [4.256, 10.473, 22.076], [6.005, 2.637, 23.177], [7.755, 10.475, 22.078], [6.005, 4.108, 21.784], [9.508, 6.636, 21.591], [9.504, 2.637, 23.184], [9.609, 9.422, 18.738], [2.268, 4.842, 15.959], [5.813, 0.094, 17.759], [9.35, 0.961, 19.119], [6.007, 6.636, 21.591], [9.506, 4.108, 21.793], [4.364, 3.928, 18.107], [2.772, 8.38, 19.181], [2.457, 2.886, 17.726], [9.713, 6.832, 16.04], [7.756, 5.223, 22.074], [7.751, 3.785, 23.604], [0.596, 7.348, 19.181], [0.756, 5.225, 22.08], [6.823, 1.244, 16.387], [10.185, 2.838, 19.092], [0.803, 8.418, 12.975], [9.699, 7.485, 12.554], [9.725, 4.716, 18.59], [0.608, 8.254, 16.47], [7.617, 0.612, 19.994], [2.502, 1.388, 21.594], [2.504, 9.361, 21.793], [5.735, 1.347, 19.5], [1.227, 3.69, 14.578], [4.376, 10.438, 19.935], [0.753, 10.475, 22.08], [6.007, 1.385, 21.594], [4.317, 9.323, 18.213], [2.502, 6.639, 21.596], [8.538, 1.185, 17.372], [4.255, 5.224, 22.075], [6.027, 5.08, 17.409], [4.257, 6.59, 23.55], [8.2, 5.459, 19.84], [9.504, 9.359, 21.788], [4.256, 3.782, 23.602], [1.026, 4.922, 19.901], [6.006, 9.357, 21.787], [1.086, 9.154, 18.319], [7.253, 8.195, 19.792], [5.91, 2.562, 17.901], [0.755, 1.342, 23.555], [0.399, 5.341, 16.84], [9.039, 7.663, 19.659], [2.505, 2.637, 23.18], [2.998, 5.537, 17.709], [7.754, 9.034, 23.604], [0.752, 9.035, 23.605], [0.931, 0.422, 19.589], [6.746, 3.15, 15.536], [2.434, 6.396, 19.436], [2.504, 7.887, 23.181], [4.256, 9.032, 23.604], [0.756, 3.785, 23.607], [5.097, 7.655, 17.918], [7.756, 1.342, 23.554], [4.138, 2.703, 19.708], [4.254, 1.34, 23.549], [2.505, 4.11, 21.791], [9.505, 1.388, 21.597], [6.006, 7.886, 23.177], [9.504, 7.886, 23.177], [2.874, 6.333, 14.839], [1.859, 2.536, 19.745], [6.189, 6.484, 19.215], [8.571, 9.48, 12.575], [4.225, 10.44, 13.783], [5.135, 2.981, 13.969], [4.963, 1.095, 15.257], [2.68, 10.052, 17.107], [3.922, 3.623, 15.881], [10.302, 6.002, 14.045], [3.087, 1.501, 16.163], [1.604, 9.144, 14.698], [9.774, 3.508, 13.032], [4.285, 5.406, 19.87], [7.168, 1.171, 11.535], [0.701, 1.661, 13.145], [7.59, 0.09, 14.865], [8.259, 3.104, 11.889], [2.374, 0.648, 14.357]]}, "structure_after_r2SCAN": {"cell_angstrom": [10.5, 10.5, 29.0], "elements": "Si Si Si Si O Si O O O O O O O O Si O Si O O O O Si Si O Si O Si Si O Si O Si O O Si O O Si Si O Si O O O Si O Si O O O O O O O O Si O O O Si O O O O O O Si O O O Si O O O O Hf Hf Hf O O Hf O Hf O Hf O O Hf O O Hf Hf O O Hf Hf O O Hf Hf O O O O Hf O O Hf O Hf O O Hf O O O O O O O Hf O O O O Hf Hf O O O O O Hf Hf O O O O O O O O Hf Hf O Yb Yb O Mg Yb O O O O Yb Yb O O O Yb O Mg O", "tags": "1011010101001010100110011001000000101001000111001101111100101101010111101222222221111221111221211111112211122121212122121112112122111222121222221111111111111111111", "positions_angstrom": [[7.3, 4.163, 16.138], [0.029, 0.477, 6.384], [5.657, 1.192, 10.963], [1.881, 0.492, 10.065], [0.359, 4.674, 5.745], [0.403, 4.366, 13.329], [9.82, 3.483, 7.767], [9.606, 1.074, 11.847], [0.684, 6.24, 7.954], [5.494, -0.015, 9.899], [0.181, 1.954, 5.732], [3.672, 9.9, 8.036], [10.23, 7.261, 10.427], [10.15, 7.222, 5.756], [4.69, 3.885, 9.653], [7.643, 7.976, 5.834], [10.056, 6.557, 9.053], [6.54, 6.491, 7.632], [8.519, 3.264, 5.464], [5.567, 6.276, 13.741], [8.664, 3.759, 16.866], [5.299, 6.483, 8.644], [2.772, 0.63, 7.435], [8.969, 6.386, 17.616], [8.506, 0.047, 11.443], [7.267, 3.893, 7.686], [9.726, 9.904, 8.905], [2.955, 4.806, 11.889], [4.418, 3.445, 8.135], [9.18, 8.419, 6.26], [9.658, 9.838, 5.584], [4.358, 3.107, 6.565], [4.987, 6.878, 5.553], [2.139, 1.494, 8.663], [8.945, 9.549, 14.169], [1.559, 10.446, 6.592], [4.783, 1.158, 12.293], [0.732, 6.16, 6.324], [6.57, 6.749, 6.043], [5.003, 7.963, 9.355], [3.713, 6.039, 6.216], [9.44, 8.628, 7.879], [3.912, 6.239, 7.82], [5.499, 2.664, 10.33], [4.321, 9.446, 9.446], [3.306, 4.241, 10.405], [8.556, 4.02, 8.641], [9.779, 0.637, 7.828], [7.679, 5.352, 15.019], [1.315, 4.825, 12.045], [2.232, 6.563, 5.823], [10.358, -0.198, 14.368], [5.549, 5.281, 9.683], [8.013, 6.31, 12.536], [8.404, 3.282, 10.0], [4.038, 6.83, 13.566], [7.074, 5.351, 5.393], [8.817, 5.601, 8.964], [9.099, 7.97, 14.549], [9.993, 3.36, 6.155], [3.506, 6.337, 12.095], [3.07, 9.849, 10.413], [3.708, 4.437, 5.868], [0.644, 9.959, 9.651], [3.584, 1.677, 6.476], [3.604, 3.904, 13.029], [7.146, 3.866, 6.062], [1.726, 1.373, 11.355], [6.748, 4.003, 12.855], [8.515, 9.903, 9.949], [6.993, 5.5, 13.464], [5.812, 2.971, 5.831], [3.859, 8.434, 13.77], [0.888, 6.089, 23.239], [7.892, 6.088, 23.232], [4.391, 9.97, 21.762], [6.14, 2.134, 22.862], [7.891, 9.972, 21.763], [6.141, 3.605, 21.47], [9.643, 6.133, 21.277], [9.64, 2.134, 22.869], [9.762, 9.011, 18.481], [2.448, 4.601, 15.67], [5.828, -0.218, 17.411], [9.452, 0.522, 18.815], [6.142, 6.132, 21.276], [9.641, 3.605, 21.478], [4.495, 3.546, 17.902], [2.977, 7.895, 18.818], [2.621, 2.481, 17.544], [9.849, 6.514, 15.877], [7.891, 4.72, 21.759], [7.887, 3.282, 23.29], [0.778, 7.01, 19.046], [0.891, 4.722, 21.765], [6.896, 0.964, 16.129], [10.317, 2.388, 18.784], [0.91, 8.151, 12.908], [9.784, 7.294, 12.469], [9.848, 4.27, 18.319], [0.726, 7.912, 16.295], [7.734, 0.159, 19.679], [2.637, 0.885, 21.28], [2.64, 8.858, 21.478], [5.846, 0.916, 19.215], [1.287, 3.467, 14.387], [4.545, 9.946, 19.633], [0.889, 9.972, 21.765], [6.142, 0.882, 21.279], [4.479, 8.884, 17.889], [2.637, 6.136, 21.281], [8.61, 0.802, 17.105], [4.391, 4.72, 21.761], [6.167, 4.688, 17.189], [4.392, 6.087, 23.235], [8.306, 4.923, 19.569], [9.64, 8.856, 21.473], [4.392, 3.28, 23.288], [1.142, 4.489, 19.605], [6.142, 8.854, 21.472], [1.265, 8.763, 18.107], [7.442, 7.746, 19.62], [6.042, 2.205, 17.673], [0.89, 0.839, 23.24], [0.577, 5.038, 16.624], [9.23, 7.278, 19.433], [2.64, 2.134, 22.865], [3.146, 5.148, 17.454], [7.889, 8.53, 23.29], [0.888, 8.532, 23.29], [1.084, -0.002, 19.313], [6.85, 2.852, 15.274], [2.552, 5.967, 19.166], [2.639, 7.384, 22.866], [4.391, 8.529, 23.289], [0.891, 3.282, 23.292], [5.395, 7.295, 17.615], [7.891, 0.839, 23.239], [4.279, 2.26, 19.471], [4.39, 0.838, 23.234], [2.641, 3.606, 21.476], [9.64, 0.885, 21.283], [6.141, 7.382, 22.862], [9.64, 7.383, 22.863], [2.997, 6.223, 14.705], [1.977, 2.098, 19.495], [6.38, 6.072, 18.954], [8.661, 9.244, 12.476], [4.225, 10.298, 13.492], [5.173, 2.801, 13.799], [5.079, 0.85, 14.969], [2.802, 9.64, 16.826], [4.024, 3.32, 15.687], [10.373, 5.784, 13.938], [3.281, 1.136, 16.019], [1.735, 8.899, 14.606], [9.782, 3.33, 12.94], [4.423, 4.971, 19.582], [7.185, 1.018, 11.546], [0.712, 1.479, 13.164], [7.649, -0.184, 14.65], [8.271, 2.948, 11.828], [2.43, 0.438, 14.225]]}, "run_times": ["melt and quench of 2 cells with the learned potential PET-MAD, 64 runs (163 atoms): 2,110 to 5,695 s each on 4 vCPUs (AMD EPYC, Intel Xeon).", "r²SCAN relaxation in VASP, 128 runs (163 atoms): 940 to 15,876 s each on 16 vCPUs (AMD EPYC, Intel Xeon).", "HSE06 single point in VASP, 4 runs (163 atoms): 1,570 to 2,206 s each on 16 vCPUs (AMD EPYC)."]}